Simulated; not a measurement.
{"formula": "Zr4IrZn", "space_group": "I422", "property": "Bader charges", "method": {"name": "r²SCAN, with Bader's analysis of the density", "program": "our DFT code", "known_error": "In our tests on over 100 crystals, our DFT code's and VASP's mean charges of an element differed by 0.01 e in the median, and by about 0.3 e at most, in perchlorates, where our DFT code's match a calculation with all the electrons."}, "notes": ["A Bader charge is not an oxidation state: in a salt it's usually smaller, and in an alloy it also counts how the atoms share the space.", "Our own script averages the atoms' charges, and gives any maximum of the density on a bond between two like atoms of a non-metal or metalloid to those atoms.", "Electrons between the atoms, as in an electride, count as an atom's unless the density has a maximum there.", "The values leave out spin–orbit coupling."], "structure": {"cell": {"a": 6.682, "c": 5.338}, "sites": [["Zr", "8j", 0.3393, 0.8393, 0.25], ["Ir", "2a", 0, 0, 0], ["Zn", "2b", 0, 0, 0.5]], "relaxed_in": "r²SCAN", "starting_structure": "a calculated one from the Alexandria database"}, "values": {"mean_charges_e": {"Zr": 0.84, "Ir": -2.25, "Zn": -1.1}, "mean_basin_volumes_Å3": {"Zr": 18.7, "Ir": 26.0, "Zn": 18.3}}, "ground_state": {"method": "r²SCAN", "program": "our DFT code", "energy_above_hull_meV_per_atom": 44, "magnetic_order": "none"}, "run_times": {"this_property": ["Our DFT code, r²SCAN single point with Bader charges (6 atoms, 9×9×9 k-mesh): 24 s on 4 vCPUs (AMD EPYC)."]}}